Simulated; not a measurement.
{"formula": "La2Fe2Al2C", "space_group": "C2/m", "property": "relaxed structure and formation energy", "method": {"name": "r²SCAN", "program": "dft", "known_error": "On magnetic metals in our tests, it missed measured formation enthalpies by 0.08 eV per atom and volumes by 2% on average. Its competing phases and elements may have used any of our builds. Put on one zero, their energies agreed within 0.13 meV per atom in nine of ten, but about one magnetic run in fifty ended in another state."}, "notes": ["A learned potential took the relaxation's first steps, and DFT finished it. No distortion of lower symmetry was looked for, except any that an order of spins or orbitals brings, so the crystal may be unstable against one.", "The hull is built from a list of measured and predicted phases of these elements, in the same method. Most of those were relaxed by a learned potential and then loosely by DFT, which in a few left the potential's cell as it was.", "In our tests the cohesive energies of 22 transition metals missed by 0.4 eV per atom on average, and a compound carries its elements' errors in proportion.", "The states at the Fermi level are averaged over about 0.1 eV.", "Our list of phases has no other structure of this formula, so none was compared.", "r²SCAN puts the magnetic metals Cr, Fe and Co too low in energy beside many of their compounds, so one that has been made can seem unstable, most of all where that element is among its competing phases. In our tests, the formation energies of CoSb, Co₂P, Zr₂Co, HfCo₂, FeGe, FeSi and Cr₃Si lay about 0.1 to 0.2 eV per atom above measured ones, but those of Pt's alloys with Cr or Fe (CrPt₃, FePt, FePt₃ and Fe₃Pt) lay about as far below.", "r²SCAN can give a metal moments that are too large, or that the real one lacks, and can choose the wrong order."], "values": {"formation_energy_eV_per_atom": -0.224, "energy_above_hull_meV_per_atom": 107, "cohesive_energy_eV_per_atom": 4.79, "band_gap_eV": 0.0, "states_at_fermi_level_per_eV_per_atom": 0.81, "unenhanced_sommerfeld_coefficient_mJ_per_K2_per_mol_of_atoms": 1.92, "density_g_per_cm3": 5.47, "volume_Å3_per_atom": 19.74, "magnetic_order": "antiferromagnetic", "kind_of_order_is_decided_in_this_method": true, "net_moment_μB_per_formula_unit": 0.0, "dimensions_of_bonding": 3, "is_polar": false, "nearest_neighbours_Å": {"Fe–C": 1.81, "Fe–Al": 2.47, "La–C": 2.78}, "neighbours": {"La": "2 C at 2.78 Å (101° apart), 6 Fe at 3.18 to 3.49 Å, 6 Al at 3.29 to 3.54 Å and 3 La (1 at 3.53 and 2 at 3.97 Å)", "Fe": "1 C at 1.81 Å, 3 Al (2 at 2.47 and 1 at 2.49 Å), 6 La at 3.18 to 3.49 Å and 2 Fe at 3.35 Å", "Al": "3 Fe (2 at 2.47 and 1 at 2.49 Å), 1 Al at 3.10 Å and 6 La at 3.29 to 3.54 Å", "C": "2 Fe at 1.81 Å (180° apart) and 4 La at 2.78 Å [CFe₂La₄ octahedron, angles 79 to 101°]"}, "lowest_mixture_of_other_formulas": [{"formula": "Fe5Al", "space_group": "C2/m", "share_of_atoms": 0.343, "formation_energy_eV_per_atom": -0.138, "structure_is_by_analogy": true}, {"formula": "La3AlC3", "space_group": "Pmma", "share_of_atoms": 0.333, "formation_energy_eV_per_atom": -0.372, "structure_is_by_analogy": true}, {"formula": "LaAl", "space_group": "Cmcm", "share_of_atoms": 0.209, "formation_energy_eV_per_atom": -0.466, "structure_is_from": "the Materials Project"}, {"formula": "LaAl2", "space_group": "Fd-3m", "share_of_atoms": 0.114, "formation_energy_eV_per_atom": -0.541, "structure_is_from": "the Materials Project"}], "energy_above_that_mixture_meV_per_atom": 107}, "structure": {"cell": {"a": 11.249, "b": 4.287, "c": 7.423, "beta": 129.46}, "sites": [["La", "4i", 0.4422, 0, 0.1727], ["Fe", "4i", 0.1899, 0, 0.2834], ["Al", "4i", 0.1696, 0, 0.598], ["C", "2a", 0, 0, 0]], "relaxed_in": "r²SCAN", "before_relaxation": {"source": "a calculated one from the Alexandria database", "space_group": "C2/m", "cell": {"a": 11.143, "b": 4.205, "c": 7.451, "beta": 130.52}, "sites": [["La", "4i", 0.4434, 0, 0.1741], ["Fe", "4i", 0.1874, 0, 0.2911], ["Al", "4i", 0.1731, 0, 0.602], ["C", "2a", 0, 0, 0]]}}, "notes_on_the_results": {"notes": ["The formation energy is relative to double hcp La, ferromagnetic bcc Fe, fcc Al and graphite."]}, "run_times": {"relaxation_and_ground_state": ["The learned potential PET-OMat, first guess at the structure, which DFT may not use (7 atoms): 9 s on 4 vCPUs (AMD EPYC).", "r²SCAN single point, 15 runs (7 atoms): from 13 s (240 k-points, light settings) to 90 s (240 k-points, spin-polarised, light settings) on 4 vCPUs (Intel Xeon), summing to 9.8 min.", "r²SCAN single point, 23 runs (spin-polarised): from 6 s (14 atoms, 120 k-points, light settings) to 41 s (7 atoms, 768 k-points) on 16 vCPUs, summing to 5.4 min.", "r²SCAN relaxation, 8 runs (spin-polarised): from 24 s (14 atoms, 144 k-points, 7 steps) to 82 s (7 atoms, 288 k-points, 5 steps) on 16 vCPUs, summing to 4.9 min.", "r²SCAN single point with band energies (7 atoms, 768 k-points, bands at 429 k-points, spin-polarised): 65 s on 16 vCPUs (AMD EPYC).", "Together these used 3.7 vCPU-hours."]}}